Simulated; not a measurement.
{"formula": "AlF3", "space_group": "Pm-3m", "property": "elastic stiffness", "method": {"name": "r²SCAN, from the stresses under strains of about 1% with the atoms relaxed, at 0 K", "program": "dft", "known_error": "In our tests of r²SCAN on semiconductors and insulators without moments, the bulk modulus was typically 6% from the measured one (167 crystals), and the shear modulus 4%, mostly too high (57)."}, "notes": ["The constants are the independent ones, in Voigt's notation.", "The first three moduli are a polycrystal's, as Hill's means of Reuss's and Voigt's bounds, and they give the sound speeds and the Debye temperature. The hydrostatic bulk modulus is a single crystal's, in the limit of zero pressure. The minimum conductivity is Cahill's estimate of what vibrations alone would carry in the same solid fully disordered, at high temperature, and isn't the crystal's.", "An elastically stable crystal can still have unstable vibrations.", "The remaining notes are on the crystal's structure and ground state.", "A real form can lie above another if it is made at high pressure or temperature. DFT can also misrank two forms, as r²SCAN puts rutile above anatase, and hcp Co above bcc.", "The gap of a halide in r²SCAN is typically 25 to 35% too narrow, by our tests."], "values": {"bulk_modulus_GPa": 136, "shear_modulus_GPa": 84.4, "young_modulus_GPa": 210, "poisson_ratio": 0.24, "elastically_stable": true, "elastic_constants_GPa": {"C11": 324, "C12": 42.6, "C44": 59.2}, "density_g_per_cm3": 3.0, "hydrostatic_bulk_modulus_GPa": 136, "bulk_modulus_bounds_GPa": [136, 136], "shear_modulus_bounds_GPa": [77.0, 91.8], "universal_anisotropy_index": 0.96, "bulk_over_shear_modulus": 1.62, "young_moduli_along_x_y_z_GPa": [314, 314, 314], "linear_compressibilities_along_x_y_z_per_TPa": [2.44, 2.44, 2.44], "longitudinal_sound_speed_km_per_s": 9.11, "transverse_sound_speed_km_per_s": 5.3, "mean_sound_speed_km_per_s": 5.88, "debye_temperature_K": 773, "minimum_lattice_thermal_conductivity_W_per_m_K": 2.1}, "measured": ["Measured on AlF3 (R-3c): bulk modulus 53.06 GPa (powder, 295 K, diamond-anvil X-ray diffraction).", "Measured on AlF3 (R-3c): density 3.197 g/cm³ (293 K).", "Measured on AlF3 (R-3c): density 3.07 g/cm³ (288 to 298 K).", "Measured on AlF3 (R-3c): density 3.2 g/cm³."], "structure": {"cell": {"a": 3.596}, "sites": [["Al", "1a", 0, 0, 0], ["F", "3d", 0.5, 0, 0]], "relaxed_in": "r²SCAN", "starting_structure": "a calculated one from the Materials Project"}, "ground_state": {"method": "r²SCAN", "program": "dft", "energy_above_hull_meV_per_atom": 10, "magnetic_order": "none"}, "notes_on_the_results": {"notes": ["The remaining notes are on the crystal's structure and ground state.", "The crystal's relaxation began in space group P321 with 12 atoms in the primitive cell, and ended within 0.03 Å of the higher symmetry of space group Pm-3m.", "The crystal lies 10 meV per atom above another structure of this formula, a measured one (COD 1000467) in space group R-3c."]}, "run_times": {"this_property": ["r²SCAN relaxation in a fixed cell for the elastic constants, 2 runs (4 atoms, 500 k-points, 1 step): 6 s each on 4 vCPUs (AMD EPYC)."]}}